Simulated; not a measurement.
{"formula": "YPtIn2", "space_group": "Cmcm", "property": "orbital make-up of the electronic states", "method": {"name": "r²SCAN, with Löwdin's projections of the states", "program": "our DFT code", "known_error": "In our tests on 61 crystals, our DFT code and VASP agreed within 0.05 eV on a centre and 1 point on a share nine times in ten, but another choice of orbitals often changes a share by 10 to 60% of itself, and typically moves a centre by 0.1 eV, or by 0.3 for an early metal's d and 0.7 for a metal's p."}, "notes": ["Our DFT code projects the states on free atoms' orbitals, made orthogonal by Löwdin's method, and our own script averages over energy, so counts and shares are approximate.", "A shell's centre is the mean energy of the middle 80% of its filled states, over all its element's atoms, and its marks are the means around their 10% and 90% points. Its count includes its share of the bonds, so a formally empty shell has one too.", "Energies are from the Fermi level, and states are counted down to −12 eV, or −17 for Y 4d, In 5s and In 5p. A shell may have gaps between its marks, so its centre is a mean and needn't be a level. Weight in a distant band can pull a mark far out, and the centre too.", "Densities of states are of both spins, and are converged to about 5%, except beside narrow peaks and in dips. Those at the Fermi level are averaged over about 0.1 eV, so beside a steep edge they take in its tail.", "The rest of the states lies in shells that aren't named, such as most elements' outer s, or in no orbital, as between the atoms. Most metals' empty p shells aren't projected on, so their neighbours' counts and shares take in part of that weight.", "The d shell of Y is wide enough to take in part of the neighbours' states, so its weight in the filled states and at the Fermi level can be too high.", "These states are calculated without spin–orbit coupling, which would split In 5p and Pt 5d."], "values": {"filled_shells": {"Y 4d": {"electrons_per_atom": 2.0, "centre_eV": -2.43, "lower_mark_eV": -6.3, "upper_mark_eV": -0.3}, "Pt 5d": {"electrons_per_atom": 9.0, "centre_eV": -3.5, "lower_mark_eV": -4.7, "upper_mark_eV": -2.2}, "In 5s": {"electrons_per_atom": 1.1, "centre_eV": -6.17, "lower_mark_eV": -8.6, "upper_mark_eV": -1.9}, "In 5p": {"electrons_per_atom": 2.2, "centre_eV": -3.07, "lower_mark_eV": -7.0, "upper_mark_eV": -0.5}}, "states_at_the_fermi_level_per_eV_per_atom": 0.36, "mean_states_per_eV_per_atom_in_ranges_from_the_fermi_level": {"−1.5 to 0 eV": 0.53, "−0.3 to 0 eV": 0.47, "0 to 0.3 eV": 0.28, "0 to 1.5 eV": 0.38}, "shares_at_the_fermi_level_percent": {"Y 4d": 44, "In 5p": 35, "Pt 5d": 10, "In 5s": 4, "the rest": 8}, "states_at_the_fermi_level_per_eV_per_atom_of_its_element": {"Y 4d": 0.64, "Pt 5d": 0.14, "In 5s": 0.026, "In 5p": 0.25}}, "structure": {"cell": {"a": 4.442, "b": 10.542, "c": 7.513}, "sites": [["Y", "4c", 0, 0.0737, 0.25], ["Pt", "4c", 0, 0.7885, 0.25], ["In", "8f", 0, 0.3623, 0.0491]], "relaxed_in": "r²SCAN", "starting_structure": "a calculated one from the Alexandria database"}, "ground_state": {"method": "r²SCAN", "program": "our DFT code", "energy_above_hull_meV_per_atom": 0, "magnetic_order": "none"}, "notes_on_the_results": {"notes": ["Within 1.5 eV of the Fermi level the density of states, per eV and atom and averaged over about 0.1 eV, is highest (0.69) at +1.40 eV. Within 1.5 eV of the Fermi level it is lowest (0.20) at +0.70 eV."]}, "run_times": {"this_property": ["Our DFT code, r²SCAN single point with density of states (8 atoms, 405 k-points, 2,304-point k-mesh for the density of states): 22 s on 16 vCPUs (AMD EPYC)."]}}